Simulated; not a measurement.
{"formula": "MgMn3Ru3As4", "space_group": "P-6m2", "property": "surface energy and work function", "of": {"face": "(1 1 -2 0)", "termination": "As, with MnRu at 0.32 Å beneath it as cut"}, "method": {"name": "r²SCAN on a slab", "program": "dft", "known_error": "In our r²SCAN tests on four faces of Fe and Ni, work functions were 0.25 to 1.0 eV too low, and Fe's mean surface energy matched measurement; other magnets' are untested."}, "notes": ["The slab was started in the crystal's magnetic order, and no other was tried at the face.", "The surface stress is rough: in our test on one face of a metal, it went from 0.8 to 1.9 N/m with the mesh and the thickness.", "The moments are sizes, for each element's outermost atoms, however deep those lie. Each is within a sphere whose radius is about 0.4 of its atom's shortest bond, so a change in that bond at the face changes the value by that alone.", "The cut parts a slightly buckled plane of atoms, and a face that ends in the whole plane can have very different values.", "The slab is bare and stoichiometric. A learned potential (PET-OMat) chose its cut and starting positions, from which r²SCAN relaxed it. A reconstruction may have been missed, and no other thickness was tried.", "The remaining notes are on the crystal's structure and ground state.", "r²SCAN can give a metal moments that are too large, or that the real one lacks, and can choose the wrong order."], "structure": {"cell": {"a": 7.388, "c": 3.571}, "sites": [["Mg", "1a", 0, 0, 0], ["Mn", "3j", 0.5408, 0.4592, 0], ["Ru", "3k", 0.2012, 0.7988, 0.5], ["As", "1c", "1/3", "2/3", 0], ["As", "3k", 0.8245, 0.1755, 0.5]], "relaxed_in": "r²SCAN", "starting_structure": "a calculated one from the Open Quantum Materials Database", "slab": {"atoms": 33, "thickness_A": 11.1, "surface_cell": {"a": 3.57, "b": 12.8, "gamma": 90.0}}}, "values": {"surface_energy_J_per_m2": 1.52, "work_function_eV": 4.37, "tensile_surface_stress_averaged_over_directions_N_per_m": 2.1, "outer_atoms_move_out_from_slab_middle_A": {"As": 0.08}, "moment_within_spheres_of_topmost_atoms_μB": {"Mn": 3.6}, "their_moment_within_spheres_in_the_crystal_μB": {"Mn": 3.52}}, "ground_state": {"method": "r²SCAN", "program": "dft", "energy_above_hull_meV_per_atom": 59, "magnetic_order": "ferromagnetic"}, "notes_on_the_results": {"notes": ["The cut breaks 17.5 Mn–Ru (2.93 Å), 8.8 Mg–As (2.87 Å), 8.8 Mg–Ru (3.13 Å), 8.8 Ru–As (2.43 Å) and 4.4 Mn–As (2.65 Å) bonds per nm², for the two new faces together."]}, "run_times": {"this_property": ["The learned potential PET-OMat, first guess at the structure, which DFT may not use (11 atoms): 11 s on 4 vCPUs (AMD EPYC).", "The learned potential PET-OMat, screening and relaxations of candidate slabs, 4 runs (at most 96 atoms): from 95 s (1 face) to 6.0 min (9 faces) on 16 vCPUs (AMD EPYC), summing to 12 min.", "r²SCAN relaxation in a fixed cell, 4 runs (spin-polarised, cell with vacuum): from 1.8 min (22 atoms, 55 k-points, 7 steps) to 20 min (44 atoms, 25 k-points, 10 steps) on 16 vCPUs (Intel Xeon), summing to 38 min.", "r²SCAN single point, 7 runs (spin-polarised): from 56 s (11 atoms, 1,344 k-points) to 8.4 min (44 atoms, 64 k-points, cell with vacuum) on 16 vCPUs, summing to 18 min.", "Together these used 18 vCPU-hours.", "These runs were for 4 cuts of its faces together."]}}